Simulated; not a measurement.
{"reaction": "[MgH2]2 → 2 MgH2", "what": "Splitting the dimer of magnesium dihydride, in the gas", "about": "Each species is calculated as one uncharged molecule in vacuum, in its lowest form found, whatever its form in a real solid, liquid or vapour. Molecules are chosen to fill series, and some have never been made.", "series": ["Splitting the dimer of MH2, in the gas", "Splitting the dimer of MgZ2, in the gas"], "method": {"program": "The DFT code, in Gaussian basis sets, with all electrons and scalar relativity (X2C).", "structures": "Shapes, conformers and spins were searched with the learned potential OrbMol-v2. The lowest few of each spin were then relaxed in PBE0-D3(BJ), which also gave the harmonic vibrations. That used x2c-TZVPPall on C and H, and the energies' basis on other atoms.", "energies": "Single points on those structures, each with a search for lower electronic states, in x2c-TZVPPall (quadruple zeta from K on) with added diffuse functions, and with no counterpoise correction. Open shells are unrestricted, and so is a singlet where that lowers it. Each species has the spin that is lowest in ωB97M-V, which is the main method. ωB97M(2) is a double hybrid.", "CCSD(T)": "On restricted Hartree–Fock orbitals, in x2c-TZVPPall, plus MP2's change on going to x2c-QZVPPall with added diffuse functions. Hf to Hg instead have cc-pwCVTZ-PP and cc-pwCVQZ-PP, with core potentials. The valence is correlated, with any shells just under it, and the rest is frozen. It isn't extrapolated to a complete basis.", "thermal_terms": "An ideal gas at 1 bar, of rigid rotors with PBE0-D3(BJ)'s unscaled harmonic vibrations. The entropy of modes under about 100 cm⁻¹ is damped by Grimme's formula. Only one conformer counts, so entropies and free energies of floppy molecules are rough. All the methods share these terms, and the spin–orbit shift.", "charges_and_bond_orders": "Intrinsic charges and spin populations come from the DFT code's own form of intrinsic atomic orbitals, and bond orders are Wiberg–Mayer indices in similar orbitals.", "spin_orbit_coupling": "Only degenerate radicals' first-order lowering is counted, from their PBE0 orbitals, or for a free atom from the DFT code's built-in PBE atom."}, "check_against_measurements": "This reaction counts as unchecked, as the check had too few cases like it. On 20 measured enthalpies of splitting dimers (halides of Li, Na, K, Al, Ga, In, Sn and Fe, and Al2Me6), ωB97M-V is off by a mean of 5 kJ/mol (3.1%), and passes the marks that were set beforehand.", "check_of_the_search": "Of 139 random reactions that were searched again, with 2.5 times the effort and other random starts, 0 of 263 species and 2 of 32 saddles came out over 4 kJ/mol lower. The largest fall in a barrier was 41 kJ/mol (13%). The reaction enthalpies moved by a mean of 0.1 kJ/mol (0.04%). That leaves out 1 whose repeat hadn't ended.", "products_less_reactants": {"enthalpy_at_298_K_kJ_per_mol": {"ωB97M-V": 123.7, "PBE0-D3(BJ)": 133.5, "r²SCAN-D4": 137.4, "ωB97M(2)": 127.0, "CCSD(T)": 133.8}, "agreement": "The 5 values agree on its sign. They span 14 kJ/mol, or 11% of ωB97M-V's.", "its_parts_kJ_per_mol": {"ωB97M-V electronic energy": 131.0, "spin–orbit shift": 0.0, "PBE0-D3(BJ) zero-point energy": -11.5, "heating to 298 K": 4.2}, "PBE0-D3(BJ)_entropy_at_298_K_J_per_mol_K": 117, "ωB97M-V_Gibbs_energy_at_1_bar_kJ_per_mol": {"298 K": 89, "500 K": 65, "700 K": 41}, "D3(BJ)_dispersion's_part_of_PBE0's_value_kJ_per_mol": 4.4}, "ceilings_on_the_rate": {"method": "A rough ceiling, as no path was searched: the equilibrium constant, times the rate at which the two products would rejoin if every collision of hard spheres 5 Å across did so, and at most kT/h. A barrier to rejoining, a change of spin or the need to line up makes the real rate lower, perhaps by powers of ten. It's the forward rate alone, in the high-pressure limit, so a small molecule at a reactor's pressure can be far slower, and a surface far faster. The rates aren't checked against measurements, and an error of 10 kJ/mol changes one 8-fold at 300 °C. The methods share their entropies, whose error can be tenfold too, and isn't in the spread.", "200 °C": {"log10_of_the_rate_per_s": {"ωB97M-V": 2.2, "PBE0-D3(BJ)": 1.1, "r²SCAN-D4": 0.7, "ωB97M(2)": 1.8, "CCSD(T)": 1.1}, "spread_across_methods_in_powers_of_ten": 1.5, "in_ωB97M-V": {"set_by": "the products' parting", "ΔH_kJ_per_mol": 124, "log10_of_the_prefactor_of_exp(−ΔH/RT)_per_s": 15.9}}, "300 °C": {"log10_of_the_rate_per_s": {"ωB97M-V": 4.6, "PBE0-D3(BJ)": 3.7, "r²SCAN-D4": 3.3, "ωB97M(2)": 4.3, "CCSD(T)": 3.6}, "spread_across_methods_in_powers_of_ten": 1.3, "in_ωB97M-V": {"set_by": "the products' parting", "ΔH_kJ_per_mol": 124, "log10_of_the_prefactor_of_exp(−ΔH/RT)_per_s": 15.9}}, "400 °C": {"log10_of_the_rate_per_s": {"ωB97M-V": 6.2, "PBE0-D3(BJ)": 5.4, "r²SCAN-D4": 5.1, "ωB97M(2)": 5.9, "CCSD(T)": 5.4}, "spread_across_methods_in_powers_of_ten": 1.1, "in_ωB97M-V": {"set_by": "the products' parting", "ΔH_kJ_per_mol": 124, "log10_of_the_prefactor_of_exp(−ΔH/RT)_per_s": 15.8}}}, "species": [{"species": "[MgH2]2", "name": "magnesium dihydride dimer", "formula": "H4Mg2", "spin": "singlet", "starts_relaxed": {"by the learned potential": 56, "by DFT, until clearly higher": 3}, "in_PBE0-D3(BJ)": {"bonds_to_the_centre": [{"ligand": "H", "count": 2, "distances_Å": {"Mg–H": 1.698}, "bond_order": 0.56, "relaxed_force_constant_N_per_m": 151, "ligand's_intrinsic_charge_e": -0.58}, {"ligand": "H", "count": 2, "binds": "bridging", "distances_Å": {"Mg–H": [1.879, 1.881]}, "sum_of_those_bonds'_orders": 0.34, "ligand's_intrinsic_charge_e": -0.74}], "angles_degrees": {"H–Mg–H": [85, 137, 138]}, "distance_between_the_centres_Å": 2.776, "bond_order_between_the_centres": 0.02, "centre's_charge_e": {"intrinsic": 1.32, "Bader": 1.59}, "dipole_moment_D": 0.03, "highest_filled_level_eV": -7.4, "orbital_gap_eV": 5.72, "zero_point_energy_kJ_per_mol": 60.9, "entropy_at_298_K_J_per_mol_K": 272, "strongest_harmonic_infrared_bands_[cm⁻¹,km/mol]": [[365, 356], [662, 492], [1089, 619], [1241, 1108], [1624, 411]], "atoms_Å": "Mg 0.000 0.000 0.000; H 0.936 0.975 1.027; H -0.623 0.042 -1.772; Mg -1.539 -1.598 -1.669; H -2.483 -2.574 -2.688; H -0.916 -1.637 0.105"}}, {"species": "MgH2", "name": "magnesium dihydride", "formula": "H2Mg", "spin": "singlet", "starts_relaxed": {"by the learned potential": 8, "by DFT, until clearly higher": 3}, "in_PBE0-D3(BJ)": {"bonds_to_the_centre": [{"ligand": "H", "count": 2, "distances_Å": {"Mg–H": 1.705}, "bond_order": 0.5, "relaxed_force_constant_N_per_m": 149, "ligand's_intrinsic_charge_e": -0.61}], "angles_degrees": {"H–Mg–H": [180]}, "centre's_charge_e": {"intrinsic": 1.23, "Bader": 1.53}, "dipole_moment_D": 0.0, "highest_filled_level_eV": -7.2, "orbital_gap_eV": 6.53, "zero_point_energy_kJ_per_mol": 24.7, "entropy_at_298_K_J_per_mol_K": 195, "strongest_harmonic_infrared_bands_[cm⁻¹,km/mol]": [[448, 922], [1628, 436]], "atoms_Å": "Mg 0.000 0.000 0.000; H -1.460 0.300 0.828; H 1.460 -0.301 -0.828"}}], "notes_on_the_results": {"remarks": ["The dimer is bridged by 2 H."]}, "run_times": ["search over shapes, conformers and spins, with the learned potential OrbMol-v2, 2 runs (3 to 6 atoms): 16 to 56 s each on 4 vCPUs (AMD EPYC).", "PBE0-D3(BJ) relaxations and vibrations, in the DFT code, 2 runs (3 to 6 atoms): 17 to 50 s each on 4 vCPUs (AMD EPYC).", "single points in four functionals, with PBE0's charges and bond orders, in the DFT code, 2 runs (3 to 6 atoms): 13 to 31 s each on 4 vCPUs (AMD EPYC).", "CCSD(T) in a triple-zeta basis, and MP2 in a quadruple-zeta one, in the DFT code, 2 runs (3 to 6 atoms): 6 to 14 s each on 4 vCPUs (AMD EPYC)."]}